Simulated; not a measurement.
{"formula": "Rb2TbErTe4", "space_group": "P2/m", "property": "refractive index and optical absorption", "method": {"name": "r²SCAN+rVV10 by independent particles, moved to HSE06's gap, without excitons, local fields, phonons or spin–orbit coupling", "program": "our DFT code", "known_error": "We have no test with 4f electrons held in the core, and in our tests on 54 other crystals with direct gaps over 1.2 eV, it missed the refractive index measured below the gap by 3% on average."}, "notes": ["If p, d or f levels of Te form a band edge, spin–orbit coupling mixes them, which can brighten a weak or forbidden transition, though not one that parity forbids. The 4f electrons of Tb and Er are held in the core, so every transition from or to them is missing, and the real crystal can absorb light below these onsets.", "Spin–orbit coupling, which is left out, may lower the onsets.", "The onsets share the error of HSE06's gap. In our tests on six semiconductors with 4f electrons in the core, HSE06's gap was narrower than the measured one, mostly an edge of absorption, by 0.35 eV on average and by up to 0.6.", "The remaining notes are on the crystal's structure and ground state.", "Tb and Er are calculated as trivalent, with their 4f electrons held in the core, so those moments and levels are left out. Their PAW files are pslibrary's, regenerated with an added f projector that was set by agreement with VASP.", "The ground state leaves out spin–orbit coupling, which may narrow its gap.", "The gap in r²SCAN+rVV10 is typically 20 to 30% too narrow, by our tests."], "caution": "Some of these results are doubtful; see the notes after them.", "structure": {"cell": {"a": 7.74, "b": 4.468, "c": 8.819, "beta": 107.01}, "sites": [["Rb", "1a", 0, 0, 0], ["Rb", "1e", 0.5, 0.5, 0], ["Tb", "1f", 0, 0.5, 0.5], ["Er", "1g", 0.5, 0, 0.5], ["Te", "2m", 0.2367, 0, 0.7018], ["Te", "2n", 0.2692, 0.5, 0.2995]], "relaxed_in": "r²SCAN+rVV10", "starting_structure": "a calculated one from the Alexandria database"}, "values": {"refractive_index_at_long_wavelengths": 2.48, "electronic_permittivity": 6.14, "refractive_index_at_589_nm": 2.77, "refractive_index_at_589_nm_by_polarisation": {"perpendicular to the ab plane": 2.58, "along a": 2.86, "along b": 2.86}, "birefringence_at_long_wavelengths": 0.152, "birefringence_at_589_nm": 0.278, "abbe_number": null, "onset_of_direct_absorption_at_1_per_μm_eV": 2.87, "onset_above_band_gap_eV": 0.93, "onset_of_direct_absorption_at_10_per_μm_eV": 2.94, "direct_absorption_at_589_nm_per_μm": 0.019, "efficiency_of_an_ideal_solar_cell_0.5_μm_thick_by_direct_absorption_percent": 4.9}, "ground_state": {"method": "r²SCAN+rVV10", "program": "our DFT code", "energy_above_hull_meV_per_atom": 0, "magnetic_order_without_4f_moments": "none"}, "notes_on_the_results": {"notes": ["Every transition is moved up by 0.37 eV, which makes the least direct gap 1.95 eV, as in HSE06. That is also its band gap, to within 0.02 eV.", "The transition across r²SCAN+rVV10's least direct gap, at Γ, is weak: its Kane energy 2|p|²/m is 0.01 eV, as a mean over polarisations. That is summed over the 2 transitions within about 0.03 eV of the lowest. The first transition at that point whose mean Kane energy is 1 eV or more lies 0.96 eV higher.", "Direct absorption that is under 1 per μm, but can still matter in a thick piece, begins at the least direct gap of 1.95 eV.", "The polarisations' onsets lie close together: their spread, from where one reaches 1 per μm to where all do, is 0.03 eV.", "Up to 9 eV, the mean ε₂, smoothed by 0.1 eV, has peaks of 11 at 3.2 eV, 8.9 at 5.4 eV and 8.8 at 6.4 eV.", "Light of 589 nm lies above the direct gap, so the index there is the real part of a complex one, which we haven't tested and which can change fast with the wavelength. The mean index rises by 0.3514 from 656 to 486 nm, for an Abbe number of 5.0, which doesn't count, since the crystal absorbs at or near those wavelengths.", "Sunlight (AM1.5G) offers 16.0 mA/cm² above the band gap of 1.94 eV, of which a film 500 nm thick on a mirror, with no reflection at its front, absorbs 3.3. With only the radiative loss of a perfect absorber with that gap, a film's efficiency would be 4.9%."]}, "run_times": {"this_property": ["Our DFT code, HSE06 single point with band energies (8 atoms, 45 k-points, bands at 4 k-points): 4.0 min on 16 vCPUs (Intel Xeon).", "Our DFT code, r²SCAN+rVV10 single point with independent-particle optics (8 atoms, 60 k-points, 30-point k-mesh for the optics, 112 bands, k·p interpolation between the k-points): 93 s on 4 vCPUs (Intel Xeon).", "Our DFT code, r²SCAN+rVV10 single point with independent-particle optics (8 atoms, 60 k-points, 1 k-point for the optics, 28 empty bands): 44 s on 4 vCPUs (Intel Xeon).", "Together these used 73 vCPU-minutes."]}}